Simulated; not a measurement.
{"formula": "K3Na3VCl8", "space_group": "R-3m", "property": "relaxed structure and formation energy", "method": {"name": "r²SCAN+U+rVV10 (U = 1 eV on V)", "program": "dft", "known_error": "On oxides and halides with a U in our tests, it missed measured formation enthalpies by 0.03 eV per atom and volumes by 2% on average. Its competing phases and elements may have used any of our builds. Put on one zero, their energies agreed within 0.13 meV per atom in nine of ten, but about one magnetic run in fifty ended in another state."}, "notes": ["A learned potential took the relaxation's first steps, and DFT finished it. No distortion of lower symmetry was looked for, except any that an order of spins or orbitals brings, so the crystal may be unstable against one.", "The hull is built from a list of measured and predicted phases of these elements, in the same method. Most of those were relaxed by a learned potential and then loosely by DFT, which in a few left the potential's cell as it was.", "The energies of the metals with a U, and of O₂, F₂ and Cl₂, each have a shift that is fitted to measured formation enthalpies.", "A label such as Cl1 counts that element's sites, in the structure's order.", "The formation energy is relative to bcc K, bcc Na, V's fitted energy and Cl₂'s fitted energy.", "Our list of phases has no other structure of this formula, so none was compared.", "In our tests on five chlorides and bromides, the gap in r²SCAN with a U was up to 1.5 eV too narrow.", "r²SCAN+U+rVV10 can choose the wrong magnetic order, or give one to a crystal that really has none."], "caution": "Some of these results are doubtful; see the notes after them.", "structure": {"cell": {"a": 8.043, "c": 21.172}, "sites": [["K", "9d", 0.5, 0, 0.5], ["Na", "9e", 0.5, 0, 0], ["V", "3a", 0, 0, 0], ["Cl", "6c", 0, 0, 0.2602], ["Cl", "18h", 0.1514, 0.8486, 0.0669]], "relaxed_in": "r²SCAN+U+rVV10 (U = 1 eV on V)", "before_relaxation": {"source": "a calculated one from the Alexandria database", "space_group": "R-3m", "cell": {"a": 8.236, "c": 21.445}, "sites": [["K", "9d", 0.5, 0, 0.5], ["Na", "9e", 0.5, 0, 0], ["V", "3a", 0, 0, 0], ["Cl", "6c", 0, 0, 0.2599], ["Cl", "18h", 0.148, 0.852, 0.0658]]}}, "values": {"formation_energy_eV_per_atom": -2.038, "energy_above_hull_meV_per_atom": 38, "band_gap_eV": 3.26, "gap_is_direct": true, "least_direct_gap_eV": 3.26, "density_g_per_cm3": 2.19, "volume_Å3_per_atom": 26.36, "magnetic_order": "ferromagnetic", "kind_of_order_is_decided_in_this_method": false, "net_moment_μB_per_formula_unit": 3.0, "dimensions_of_bonding": 3, "is_polar": false, "nearest_neighbours_Å": {"V–Cl": 2.54, "Na–Cl": 2.79, "K–Cl": 3.05}, "neighbours": {"K": "6 Cl (2 at 3.05 and 4 at 3.07 Å) [KCl₆ octahedron, angles 73 to 107°]", "Na": "6 Cl (2 at 2.79 and 4 at 2.82 Å) [NaCl₆ octahedron, angles 78 to 102°]", "V": "6 Cl at 2.54 Å [VCl₆ octahedron]", "Cl1": "3 Na at 2.79 Å and 3 K at 3.05 Å", "Cl2": "1 V at 2.54 Å, 2 Na at 2.82 Å and 2 K at 3.07 Å"}, "lowest_mixture_of_other_formulas": [{"formula": "K3NaVCl6", "space_group": "R-3c", "share_of_atoms": 0.733, "formation_energy_eV_per_atom": -2.07, "structure_is_by_analogy": true}, {"formula": "NaCl", "space_group": "Fm-3m", "share_of_atoms": 0.267, "formation_energy_eV_per_atom": -2.091, "structure_is_from": "the Materials Project"}], "energy_above_that_mixture_meV_per_atom": 38}, "notes_on_the_results": {"notes": ["Another state ties with parallel spins, which are shown by convention.", "Through its 6 Cl, Na shares edges with 4 Na and 2 V. Through its 6 Cl, V shares edges with 6 Na. That count leaves out K.", "The magnetic order is undecided, since the lowest states are too close to rank with confidence. The spins lie 8.0 Å or more apart and hardly couple, so they would be paramagnetic at all but the lowest temperatures.", "The gap depends on the order: in r²SCAN+U+rVV10 and on the same k-points, another state, with opposed spins and no net moment, has a gap that is 0.08 eV wider.", "Occupations of the d shells' natural orbitals, out of 1 for each spin, with U = 1 eV on V: V, majority 0.99 × 3, 0.15 × 2 and minority 0.12 × 2, 0.03 × 3.", "The band gap is direct, at the zone-boundary point k = (0, 0.5, 1). Both edges of the gap belong to the majority spin. Here k is in the reciprocal axes of the conventional cell."]}, "run_times": {"relaxation_and_ground_state": ["The learned potential PET-OMat, first guess at the structure, which DFT may not use (15 atoms): 9 s on 4 vCPUs (AMD EPYC).", "r²SCAN+U+rVV10 single point, 3 runs (15 atoms, spin-polarised): from 22 s (3×3×3 k-mesh, light settings) to 36 s (32 k-points, light settings) on 4 vCPUs (Intel Xeon), summing to 88 s.", "r²SCAN+U+rVV10 single point, 6 runs (spin-polarised): from 8 s (30 atoms, 16 k-points, light settings) to 55 s (30 atoms, 64 k-points) on 16 vCPUs (Intel Xeon), summing to 1.9 min.", "r²SCAN+U+rVV10 relaxation (15 atoms, 3×3×3 k-mesh, spin-polarised, 5 steps): 14 s on 16 vCPUs (Intel Xeon).", "r²SCAN+U+rVV10 single point (15 atoms, 3×3×3 k-mesh, light settings): 72 s on 4 vCPUs (Intel Xeon).", "r²SCAN+U+rVV10 single point with band energies, 3 runs (15 atoms, 128 k-points, spin-polarised): from 18 s (bands at 11 k-points) to 27 s (bands at 31 k-points) on 16 vCPUs (Intel Xeon), summing to 66 s.", "Together these used 63 vCPU-minutes."]}}